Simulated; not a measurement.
{"formula": "C14H13BrO4", "space_group": "P-1", "property": "spin–orbit splittings at the band edges", "method": {"name": "r²SCAN with spin–orbit coupling", "program": "dft", "known_error": "In our tests on 11 semiconductors with no atom heavier than tellurium, r²SCAN's split-off energies were typically 5% under the measured ones (in Carrier and Wei, arXiv:cond-mat/0403409), while its gaps are usually too narrow, and its spin splittings have had only one test against measurement (Sakano et al., arXiv:1205.3005)."}, "notes": ["The bands, and so the gap, were made self-consistent with spin–orbit coupling, with no atom moved.", "The crystal has an inversion, which with time reversal keeps every level twofold, so no band's spins are split.", "Coordinates of k are in the reciprocal axes of the conventional cell.", "The remaining notes are on the crystal's structure and ground state.", "In a crystal of molecules, the gap in r²SCAN+rVV10 was typically 35 to 45% narrower than by G₀W₀ in our tests."], "structure": {"cell": {"a": 7.776, "b": 7.864, "c": 11.927, "alpha": 81.09, "beta": 77.59, "gamma": 61.87}, "sites": [["C", "2i", 0.0243, 0.4111, 0.1373], ["C", "2i", 0.2106, 0.398, 0.1622], ["C", "2i", 0.2094, 0.5029, 0.2557], ["C", "2i", 0.2114, 0.4925, 0.3676], ["C", "2i", 0.2234, 0.5926, 0.142], ["C", "2i", 0.2248, 0.6337, 0.4266], ["C", "2i", 0.2365, 0.5992, 0.5441], ["C", "2i", 0.2282, 0.8026, 0.3701], ["C", "2i", 0.2548, 0.7268, 0.6034], ["C", "2i", 0.2473, 0.9307, 0.4281], ["C", "2i", 0.2614, 0.8904, 0.5443], ["C", "2i", 0.2639, 0.9318, 0.9329], ["C", "2i", 0.3214, 0.3961, 0.8421], ["C", "2i", 0.3923, 0.2123, 0.1347], ["H", "2i", 0.0923, 0.7145, 0.1159], ["H", "2i", 0.148, 0.8921, 0.9317], ["H", "2i", 0.2035, 0.3701, 0.4207], ["H", "2i", 0.2319, 0.4704, 0.5893], ["H", "2i", 0.2147, 0.8364, 0.2798], ["H", "2i", 0.2649, 0.6999, 0.6941], ["H", "2i", 0.2512, 0.0595, 0.383], ["H", "2i", 0.2544, 0.0507, 0.8701], ["H", "2i", 0.2581, 0.9712, 1.0177], ["H", "2i", 0.323, 0.5256, 0.8624], ["H", "2i", 0.3449, 0.2916, 0.9159], ["H", "2i", 0.3632, 0.5856, 0.0968], ["H", "2i", 0.4332, 0.3296, 0.7688], ["O", "2i", 0.0178, 0.3093, 0.0736], ["O", "2i", 0.1349, 0.4432, 0.81], ["O", "2i", 0.3938, 0.056, 0.1483], ["O", "2i", 0.4469, 0.7605, 0.9029], ["Br", "2i", 0.288, 0.0637, 0.6255]], "relaxed_in": "r²SCAN+rVV10", "starting_structure": "a measured one from the Crystallography Open Database"}, "values": {"r²SCAN_gap_without_the_coupling_eV": 3.24, "r²SCAN_gap_with_the_coupling_eV": 3.24, "valence_top_at": "near k = (−0.25, 0.19, 0.38)", "conduction_bottom_at": "zone-boundary point k = (0.5, 0.5, 0.5)", "valence_spin_splitting_meV": 0, "valence_spin_splitting_coefficient_α_eV_Å": 0, "conduction_spin_splitting_meV": 0, "conduction_spin_splitting_coefficient_α_eV_Å": 0}, "ground_state": {"method": "r²SCAN+rVV10", "program": "dft", "energy_above_hull_meV_per_atom": 273, "magnetic_order": "none"}, "notes_on_the_results": {"notes": ["Without the coupling, neither edge is a threefold level that lies clear of the other bands, so no split-off energy is given.", "The remaining notes are on the crystal's structure and ground state.", "Its volume ends 7% smaller than in the measured structure from which it began. The calculation leaves out thermal and zero-point expansion."]}, "run_times": {"this_property": ["r²SCAN single point, 2 runs (64 atoms): 13 s (18 k-points) and 38 s (75 k-points) on 16 vCPUs (Intel Xeon).", "r²SCAN single point with band energies, 2 runs (64 atoms, 18 k-points): 15 s (bands at 38 k-points) and 53 s (bands at 96 k-points) on 16 vCPUs (Intel Xeon).", "r²SCAN+SOC single point with band energies (64 atoms, 18 k-points, with a search for the band edges over many further k-points): 52 s on 16 vCPUs (Intel Xeon).", "Together these used 46 vCPU-minutes."]}}